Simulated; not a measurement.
{"formula": "KEu(CO3)2", "space_group": "C2/c", "property": "effective masses", "method": {"name": "r²SCAN without spin–orbit coupling or phonons, as the bare bands' conductivity masses, averaged over each edge's carriers at 300 K", "program": "The DFT code and BoltzTraP2 26.3.1"}, "notes": ["A carrier's mass is the harmonic mean over directions.", "The distance to the next band is the least at one k-point, among the states within 0.1 eV of the edge.", "A density-of-states mass is that of one band with both spins which would hold as many carriers.", "Spin–orbit coupling on its heavy atoms can change the masses markedly.", "The moments are held in their order, which a real crystal may have lost at 300 K. Another order, even of nearly the same energy, can halve or double a heavy mass.", "Coordinates of k are in the reciprocal axes of the conventional cell.", "The remaining notes are on the crystal's structure and ground state.", "r²SCAN puts Eu's filled 4f levels too high, which narrows the gap of a compound of divalent Eu or closes it, and its volume can be 5% too small. It also binds trivalent Eu too weakly, by about 0.6 eV for each Eu atom beyond its usual error, in our test against measurement.", "Beside the open 4f shell of trivalent Ce, Eu or Yb, the gap in r²SCAN usually opens at the 4f levels, and was 4 to 8 times too narrow in our tests on five oxides.", "r²SCAN can choose the wrong magnetic order, or give one to a crystal that really has none."], "caution": "Some of these results are doubtful; see the notes after them.", "structure": {"cell": {"a": 8.579, "b": 9.697, "c": 6.961, "beta": 111.19}, "sites": [["K", "4e", 0, 0.1301, 0.25], ["Eu", "4e", 0, 0.5981, 0.25], ["C", "8f", 0.2372, 0.3825, 0.2656], ["O", "8f", 0.0915, 0.3867, 0.1156], ["O", "8f", 0.1707, 0.223, 0.7079], ["O", "8f", 0.2234, 0.0131, 0.6141]], "relaxed_in": "r²SCAN", "starting_structure": "a calculated one from the Alexandria database"}, "values": {"electron_mass_mₑ": 13, "electron_masses_by_direction_mₑ": {"along b": 9.3, "at 9° from the normal to the bc plane": 11, "at 9° from c": 40}, "electron_density_of_states_mass_mₑ": 11, "effective_density_of_conduction_states_at_300_K_per_cm3": 8.8e+20, "conduction_bottom_at": "near k = (0, 0.74, 0)", "distance_to_the_next_conduction_band_of_its_spin_eV": 0.0, "distance_to_the_conduction_bottom_of_the_other_spin_eV": 4.04, "hole_mass_mₑ": 2.4, "hole_masses_by_direction_mₑ": {"along b": 1.4, "at 9° from the normal to the bc plane": 2.3, "at 9° from c": 16}, "hole_density_of_states_mass_mₑ": 2.2, "effective_density_of_valence_states_at_300_K_per_cm3": 8e+19, "valence_top_at": "Γ", "distance_to_the_next_valence_band_of_its_spin_eV": 0.05, "distance_to_the_valence_top_of_the_other_spin_eV": 0.3}, "ground_state": {"method": "r²SCAN", "program": "dft", "energy_above_hull_meV_per_atom": 0, "magnetic_order": "ferromagnetic"}, "notes_on_the_results": {"notes": ["HSE06 puts the conduction bottom at zone-boundary point k = (0, 1, 0), so the electrons' masses may differ from these.", "HSE06 puts the valence top at zone-boundary point k = (0, 1, 0), so the holes' masses may differ from these.", "The gap of these bands, 0.30 eV, is well under HSE06's, 2.73, so their edges may be other states than the real ones, or have other shapes.", "The remaining notes are on the crystal's structure and ground state.", "Its Eu has a moment of about 6 μB, which marks it as trivalent, or nearly so. The real trivalent ion has no moment in its ground state, since its orbital moment, which is left out here, cancels its spin. r²SCAN also puts its one empty majority-spin 4f level at or just above the Fermi level, which closes any real gap or makes it far too narrow."], "on_the_method": {"known_error": "We have no test on magnets or on bands as narrow as its electrons', whose masses depend strongly on the functional, and whose real carriers often hop as small polarons."}}, "run_times": {"this_property": ["r²SCAN single point with band energies, 6 runs (20 atoms, 192 k-points, spin-polarised): from 51 s (bands at 72 k-points) to 1.7 min (bands at 320 k-points) on 16 vCPUs (Intel Xeon), summing to 8.0 min.", "BoltzTraP2, band interpolation and Boltzmann transport (20 atoms, 6 bands, 520 irreducible k-points): 8 s on 4 vCPUs (Intel Xeon).", "Together these used 2.1 vCPU-hours."]}}